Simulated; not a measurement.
{"formula": "BaGaSbS4", "space_group": "P2_1/m", "property": "electronic permittivity and Born charges", "method": {"name": "HSE06 perturbation theory, with the ions held, on the structure from r²SCAN+rVV10", "program": "dft", "known_error": "In our tests of HSE06 on 19 crystals without moments, the electronic permittivity was typically 2% from the measured one, and at worst 35% too low."}, "notes": ["The indices and the reflectance, at normal incidence, hold well below the gap and above the vibrations, and the polarisability is by Clausius and Mossotti's relation. A single permittivity is a mean over directions, and the single index and the reflectance follow from the mean electronic permittivity. The principal indices are listed lowest first, and the birefringence is their spread.", "Tensors have x along a and y in the plane of a and b, and a Born tensor is that of the atom at its site's listed position, with a row for each direction of the field. An element's sites are numbered in the structure's order.", "The structure's stability wasn't tested in HSE06.", "The values leave out spin–orbit coupling.", "The remaining notes are on the crystal's structure and ground state.", "The gap in r²SCAN+rVV10 is typically 20 to 30% too narrow, by our tests."], "structure": {"cell": {"a": 7.023, "b": 6.743, "c": 8.337, "beta": 107.85}, "sites": [["Ba", "2e", 0.2403, 0.25, 0.4664], ["Ga", "2e", 0.7606, 0.25, 0.816], ["Sb", "2e", 0.275, 0.25, 0.0073], ["S", "2e", 0.884, 0.25, 0.603], ["S", "2e", 0.9622, 0.25, 0.0889], ["S", "4f", 0.46, 0.0084, 0.222]], "relaxed_in": "r²SCAN+rVV10", "starting_structure": "a calculated one from the Alexandria database"}, "values": {"electronic_permittivity": 5.26, "refractive_index": 2.29, "principal_refractive_indices": [2.218, 2.291, 2.369], "birefringence": 0.151, "reflectance_below_the_gap": 0.154, "electronic_polarisability_Å3_per_formula_unit": 26.3, "electronic_permittivity_tensor": [[5.22, 0, 0.1], [0, 5.61, 0], [0.1, 0, 4.95]], "born_charges_e": [{"site": "Ba", "mean": 2.95, "tensor": [[2.64, 0, -0.02], [0, 2.7, 0], [-0.34, 0, 3.52]]}, {"site": "Ga", "mean": 2.44, "tensor": [[2.25, 0, 0.35], [0, 2.88, 0], [-0.34, 0, 2.18]]}, {"site": "Sb", "mean": 3.0, "tensor": [[3.31, 0, -0.11], [0, 3.43, 0], [0.58, 0, 2.25]]}, {"site": "S1", "mean": -2.2, "tensor": [[-2.29, 0, 0.43], [0, -1.97, 0], [0.71, 0, -2.34]]}, {"site": "S2", "mean": -1.95, "tensor": [[-2.58, 0, -0.25], [0, -1.32, 0], [-0.59, 0, -1.95]]}, {"site": "S3", "mean": -2.12, "tensor": [[-1.67, 0.29, -0.2], [0.21, -2.87, 1.03], [-0.01, 0.52, -1.83]]}]}, "ground_state": {"method": "r²SCAN+rVV10", "program": "dft", "energy_above_hull_meV_per_atom": 82, "magnetic_order": "none"}, "run_times": {"this_property": ["HSE06 single point (14 atoms, 18 k-points): 20 s on 16 vCPUs (Intel Xeon).", "HSE06 DFPT permittivity and Born charges with their ground state (14 atoms, 18 k-points, further k-points of its own for the field's response): 96 s on 32 vCPUs (Intel Xeon).", "Together these used 57 vCPU-minutes."]}}